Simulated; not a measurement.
{"film": "amorphous In–Ga–Zn oxide (In:Ga:Zn = 10:1:1)", "defect": "one added H", "method": "Plane-wave PAW DFT in VASP 6.6.1, with the potentials In_d, Ga_d_GW, Zn, O and H, at 450 eV, in a periodic amorphous cell of about 72 metal atoms, made self-consistent at the one k-point (¼, ¼, ¼). Each run begins with a rough one in PBEsol, which in a charged cell gives a BRMIX warning, as it starts from neutral atoms. Every run is a single point at a structure that r²SCAN relaxed in our DFT code, in a cell that a learned potential had quenched. A defect's structure is a minimum from a search about one site. It needn't be the lowest there, nor its charge the stable one. The cell has one defect for about 100 O, and a uniform background cancels any charge. Its O are matched to the perfect film's by the least movement, which also names any vacant site, and a distance from the defect is from the nearest of that site and its H. r²SCAN and LAK are meta-GGAs, and HSE06 is a screened hybrid. A shift is a core electron's binding energy, as XPS sees it, less its element's mean in the perfect cell. An initial-state shift has no hole, and is that of the depth of r²SCAN's 1s level, for the metals too. A shift with the hole comes from the cost in total energy of taking an electron from one atom's O 1s, In 3d, Ga 2p or Zn 2p shell and out of the cell, while the valence electrons relax, without spin, and the atoms and the other core electrons are held. That cost less the 1s level's depth is set against its mean over eight O, or two atoms of that metal, drawn at random from the perfect cell, and the difference is added to the initial-state shift. A defect's cell is aligned with the perfect one on the levels of the half of the atoms that lie furthest from the defect. The atoms described are any hydroxyl's O, the nearest metal to any H on metal and, where electrons are trapped, the nearby metal or pair of metals whose spheres gain most s electrons in r²SCAN. Beside an H, those must also match the metals that hold the electrons in our DFT code. If that leaves no O or no metal, the most changed one is added, which is that within 4 Å whose 1s level the defect moves most, up or down. In, Ga and Zn count as bonded to O within 2.65, 2.35 and 2.5 Å, and to H within 2.45, 2.2 and 2.25, and H to O within 1.3.", "film's_making": "The film is modelled by 7 cubic, periodic and stoichiometric cells of 177 atoms, with no surface and no hydrogen of their own. A learned potential cooled each from a melt, at 30 K/ps from 1,900 to 700 K, at no pressure. Most compositions were cooled more slowly, but those like this one then tend to crystallise. 1 more of this film's cells was dropped for beginning to crystallise. r²SCAN relaxed the cells to zero pressure, though a cube keeps a shear stress of about 1 GPa, and aged them: it put a vacancy (neutral, and +2) or a proton at each O, or a hydride beside each metal atom, relaxed, undid that and relaxed again, and kept any form that was over 0.04 eV lower with no O–O or metal–metal bond. A wider search can still find lower ones. A sputtered or ALD film isn't made so, and its structure may differ.", "known_errors": "An initial-state shift can have the wrong sign beside a defect: in our first 450 or so defects, r²SCAN's hole added 0.4 to 1.0 eV at a hydroxyl, and took 0.3 to 1.0 eV from a metal with trapped electrons, 0.2 ± 0.1 from a hydride's metal and 0.1 ± 0.2 from an O beside a vacancy. Beside a charged defect that was alone, with no free carriers, the shifts would be roughly 0.2 eV higher for each positive charge and lower for each negative one, which can be 100% of them, and that isn't added. The few drawn atoms leave the zero of the shifts with a hole unsure by about 0.04 eV, or 8% of a shift of 0.5 eV. In five defects' cells, a cutoff of 600 eV or four k-points moved r²SCAN's shifts by at most 0.01 eV, or 2% of their mean size. Between gases, such shifts were within about 5% of those of PySCF with all electrons, though each metal had only two or three gases. No larger cell was tried, and no second code has repeated a film.", "lab_check": "Against hydroxyls' measured O 1s shifts in eight crystalline hydroxides and oxyhydroxides, r²SCAN's were 14% (0.16 eV) off on average, mostly too small, which passes our bar of 25%. LAK's and HSE06's were 12% off. In amorphous InGaZnO₄, ZnGa₂O₄ and ZnAl₂O₄, seven separations of O 1s from a metal's line, less the same in that metal's own oxide, were 92% (0.23 eV) off in r²SCAN, which misses that bar, though the sources themselves scatter by 0.1 to 0.3 eV. The shifts of metal–metal bonds in GaSe and InSe had the right sign and were 33% too small, but are too few for a test. No shift at a vacancy or a hydride was checked.", "series": "XPS shifts: added H atoms in amorphous In–Ga–Zn oxide (In:Ga:Zn = 10:1:1)", "cell": {"name": "cell 6, site 125", "atoms_with_no_defect": "In60 Ga6 Zn6 O105", "side_Å": 13.31, "film's_density_g/cm³": 6.57}, "charge": "−1", "hydrogen_is": "H on metal", "atoms_within_4_Å_of_the_defect_or_described_below,_by_their_numbers_in_this_cell,_xyz_in_Å": "H 177: 0.00 0.00 0.00; Zn 70: 0.77 0.56 -1.50; In 33: -1.22 -1.48 -0.17; O 120: -2.26 0.25 1.04; O 159: -0.14 -1.17 -2.28; O 80: 2.61 -0.34 -0.79; O 162: -1.06 1.47 -2.10; O 86: 1.51 2.37 -0.11; In 22: -2.20 1.78 -0.35; O 97: -0.81 -1.90 2.16; O 167: 0.31 -3.03 -0.31; O 72: 0.53 0.87 3.04; In 54: -1.37 -0.01 3.00; In 43: 0.79 2.70 1.93; O 165: -2.90 -0.75 -1.73; O 153: -1.40 3.00 1.20; Zn 67: 0.65 -2.87 -2.31; In 29: 3.46 1.46 0.22; In 8: -1.68 -0.32 -3.41; O 128: 1.77 1.17 -3.23; In 21: 3.07 -2.35 -0.40; O 105: -3.11 -2.45 0.47", "about_this_form": ["This form is a minimum in r²SCAN, but not in HSE06. Relaxing it in HSE06 in our DFT code led to another structure, with a move of 0.7 Å and a formation energy about 0.1 eV lower. All values here, HSE06's included, are at r²SCAN's structure.", "This form came from a search for H on metal, which usually isn't the lowest at this charge: in r²SCAN a hydroxyl beside a metal–metal bond is often lower."], "atoms": [{"line": "O 1s of atom 159", "is": "the most changed O within 4 Å", "neighbours_(and_how_many_O_each_metal_has)": "Zn at 1.88 Å (4 O), In at 2.08 Å (6 O), Zn at 2.11 Å (5 O), In at 2.40 Å (6 O)", "from_the_defect_Å": 2.57, "in_the_perfect_film": "Zn at 1.92 Å (4 O), Zn at 2.08 Å (5 O), In at 2.13 Å (6 O), In at 2.24 Å (6 O)", "moved_from_there_Å": 0.2, "initial-state_shift_in_r²SCAN_eV": -0.6, "of_which_the_change_from_the_perfect_film_eV": -0.57, "shift_with_the_hole_eV": {"r²SCAN": -0.62, "LAK": -0.67, "HSE06": -0.72}}, {"line": "Zn 2p of atom 70", "is": "the nearest metal to an H on metal", "neighbours": "O at 2.09, 2.11, 2.13, 2.17 and 2.40 Å; H at 1.78 Å; nearest metal Zn at 2.78 Å", "from_the_defect_Å": 1.78, "in_the_perfect_film": "O at 2.01, 2.02, 2.03, 2.08 and 2.44 Å; nearest metal Zn at 2.79 Å", "moved_from_there_Å": 0.2, "initial-state_shift_in_r²SCAN_eV": -0.09, "of_which_the_change_from_the_perfect_film_eV": -0.09, "shift_with_the_hole_eV": {"r²SCAN": -0.25, "LAK": -0.22, "HSE06": -0.27}}], "other_atoms_within_4_Å": {"columns": "the atom (and its neighbours), its distance from the defect in Å, its initial-state shift in r²SCAN, and the change in that from the perfect film, in eV", "rows": ["In 33 (6 O and 1 H, was 6 O) 1.92 0.18 -0.11", "O 120 (In4) 2.50 -0.10 -0.21", "O 80 (In2Zn2) 2.75 -0.04 0.04", "O 162 (In3Zn) 2.77 0.18 -0.26", "O 86 (In3Zn) 2.81 0.03 -0.04", "In 22 (5 O) 2.85 0.03 0.06", "O 97 (In4) 2.99 -0.01 0.12", "O 167 (In2Zn) 3.06 -0.08 -0.10", "O 72 (In3) 3.21 -0.28 -0.06", "In 54 (6 O) 3.30 0.05 0.03", "In 43 (6 O) 3.41 0.19 0.04", "O 165 (In4) 3.46 -0.55 -0.07", "O 153 (In4) 3.52 0.25 0.01", "Zn 67 (4 O) 3.75 -0.21 -0.21", "In 29 (6 O, was 5 O) 3.76 0.40 0.01", "In 8 (6 O) 3.81 -0.52 -0.18", "O 128 (In2Zn2) 3.86 -0.40 -0.13", "In 21 (5 O) 3.88 0.27 -0.16", "O 105 (In4) 3.98 -0.43 -0.21"]}, "initial-state_shifts_in_r²SCAN_of_the_cell's_105_O": {"mean_change_from_the_perfect_film_of_the_12_within_4_Å_eV": -0.12, "greatest_eV": {"here": 0.95, "at_the_same_sites_in_the_perfect_film": 0.9}, "number_over_+0.8_eV": {"here": 1, "at_the_same_sites_in_the_perfect_film": 1}}, "rough_addition_to_the_shifts_beside_the_defect_if_it_were_alone,_with_no_background_or_free_carriers,_as_a_point_charge_in_the_film's_calculated_static_permittivity_eV": -0.17, "mean_seconds_for_one_hole_on_16_vCPUs,_with_the_last_two_starting_from_r²SCAN's_orbitals": {"the start in PBEsol": 188, "r²SCAN": 260, "LAK": 328, "HSE06": 2053}, "run_times": ["r²SCAN ground state, with core levels and field gradients, in VASP, 2 runs (177 to 178 atoms): 609 to 793 s each on 16 vCPUs (AMD EPYC, Intel Xeon).", "single points with a core hole in r²SCAN, then LAK, then HSE06, in VASP, 2 runs (178 atoms): 2,677 to 2,984 s each on 16 vCPUs (AMD EPYC).", "LAK ground state, with core levels and field gradients, in VASP (178 atoms): 710 s on 16 vCPUs (Intel Xeon).", "HSE06 ground state, with core levels and field gradients, in VASP (178 atoms): 2,340 s on 16 vCPUs (AMD EPYC)."]}